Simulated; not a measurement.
{"formula": "LiNiPt2O6", "space_group": "C2/m", "property": "refractive index and optical absorption", "method": {"name": "r²SCAN+U by independent particles, moved to HSE06's gap, without excitons, local fields, phonons or spin–orbit coupling", "program": "dft", "known_error": "We have no test on magnets, and in our tests on 54 other crystals with direct gaps over 1.2 eV, it missed the refractive index measured below the gap by 3% on average."}, "notes": ["Spin–orbit coupling, which is left out, narrows the band gap by an estimated 0.08 eV, and may move the onsets by as much.", "The onsets share the error of HSE06's gap. In our tests on 44 magnetic insulators of 3d metals, HSE06 missed the measured gap, mostly an edge of absorption, by 0.7 eV on average, and was usually too wide.", "The remaining notes are on the crystal's structure and ground state.", "In our tests on oxides, the gap in r²SCAN with a U missed measured ones by 0.5 eV on average, and was about as often too wide as too narrow.", "r²SCAN+U can choose the wrong magnetic order, or give one to a crystal that really has none."], "caution": "Some of these results are doubtful; see the notes after them.", "values": {"refractive_index_at_long_wavelengths": 2.48, "electronic_permittivity": 6.14, "refractive_index_at_589_nm": 3.01, "refractive_index_at_589_nm_by_polarisation": {"at 8° from c": 2.18, "along b": 3.29, "nearly perpendicular to the bc plane": 3.4}, "birefringence_at_long_wavelengths": 0.603, "birefringence_at_589_nm": 1.221, "abbe_number": null, "onset_of_direct_absorption_at_1_per_μm_eV": 2.22, "onset_above_band_gap_eV": 0.18, "onset_of_direct_absorption_at_10_per_μm_eV": 2.23, "direct_absorption_at_589_nm_per_μm": 0, "efficiency_of_an_ideal_solar_cell_0.5_μm_thick_by_direct_absorption_percent": 16.0}, "structure": {"cell": {"a": 5.313, "b": 9.024, "c": 5.158, "beta": 111.23}, "sites": [["Li", "2a", 0, 0, 0], ["Ni", "2d", 0, 0.5, 0.5], ["Pt", "4h", 0, 0.1673, 0.5], ["O", "4i", 0.2205, 0, 0.7184], ["O", "8j", 0.2375, 0.3434, 0.6991]], "relaxed_in": "r²SCAN+U (U = 2.4 eV on Ni)", "starting_structure": "a calculated one, made by putting other elements into a structure from the Materials Project or the Crystallography Open Database and relaxing it with the learned potential PET-OMat"}, "ground_state": {"method": "r²SCAN+U", "program": "dft", "energy_above_hull_meV_per_atom": 69, "magnetic_order": "antiferromagnetic", "kind_of_order_is_decided_in_this_method": false}, "notes_on_the_results": {"notes": ["Every transition is moved up by 1.39 eV, which makes the least direct gap 2.22 eV, as in HSE06. The band gap in HSE06 is 2.04 eV, and without phonons nothing is absorbed between the two.", "The transition across r²SCAN+U's least direct gap is weak: its Kane energy 2|p|²/m is 0.02 eV, as a mean over polarisations. No transition at that point up to 3.0 eV higher has a mean Kane energy of 1 eV. But absorption is strong just above that gap, so the transition across the least direct gap doesn't describe the edge.", "Some polarisation reaches 1 per μm at 2.22 eV, and at 2.31 eV all of them do, a spread of 0.09 eV. The first polarisation lies nearly perpendicular to the bc plane and the last at 4° from c, 88° apart.", "Up to 9 eV, the mean ε₂, smoothed by 0.1 eV, has 6 peaks, of which the lowest in energy and the most prominent are 5.2 at 2.4 eV, 5.4 at 5.2 eV, 8.8 at 6.1 eV and 7.7 at 7.0 eV.", "The mean index doesn't rise from 656 nm to 486, where it is 2.76 and 2.45, so it has no Abbe number.", "Sunlight (AM1.5G) offers 13.8 mA/cm² above the band gap of 2.04 eV, of which a film 500 nm thick on a mirror, with no reflection at its front, absorbs 10.1 by direct transitions. With only the radiative loss of a perfect absorber with that gap, a film's efficiency would be 16.0%. That is as uncertain as the absorption near the edge.", "The shift exceeds the gap that it corrects, so the strength of the absorption near the edge is uncertain. Where that absorption is strong, the index is uncertain too, even at long wavelengths. In a magnet one shift for all transitions is crude, and those within an ion's own shell, which colour many such crystals, are missing. If p, d or f levels of Pt form a band edge, spin–orbit coupling mixes them, which can brighten a weak or forbidden transition, though not one that parity forbids, and can shrink the spread between polarisations.", "The remaining notes are on the crystal's structure and ground state.", "The magnetic order is undecided, since the lowest states are too close to rank with confidence.", "The gap depends on the order: in r²SCAN+U and on the same k-points, another state, with a net moment of 1.0 μB per formula unit, has a gap that is 0.19 eV narrower."]}, "run_times": {"this_property": ["HSE06 single point with band energies (20 atoms, 32 k-points, bands at 6 k-points, spin-polarised): 62 s on 16 vCPUs (Intel Xeon).", "r²SCAN+U single point with independent-particle optics (20 atoms, 196 k-points, 177 bands, k·p interpolation between the k-points, spin-polarised): 45 s on 16 vCPUs (AMD EPYC).", "r²SCAN+U single point with independent-particle optics (20 atoms, 196 k-points, 1 k-point for the optics, 56 empty bands, spin-polarised): 39 s on 16 vCPUs (Intel Xeon).", "Together these used 39 vCPU-minutes."]}}